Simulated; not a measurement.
{"formula": "BiTeI", "space_group": "P3m1", "property": "electronic permittivity and Born charges", "method": {"name": "HSE06 perturbation theory, with the ions held, on the structure from r²SCAN+rVV10", "program": "dft", "known_error": "In our tests of HSE06 on 19 crystals without moments, the electronic permittivity was typically 2% from the measured one, and at worst 35% too low."}, "notes": ["The indices and the reflectance, at normal incidence, hold well below the gap and above the vibrations, and the polarisability is by Clausius and Mossotti's relation. A single permittivity is a mean over directions, and the single index and the reflectance follow from the mean electronic permittivity. The principal indices are listed lowest first, and the birefringence is their spread.", "Tensors have x along a and y in the plane of a and b, and a Born tensor is that of the atom at its site's listed position, with a row for each direction of the field.", "The structure's stability wasn't tested in HSE06.", "The remaining notes are on the crystal's structure and ground state.", "The ground state's two gaps alone don't show whether spin–orbit coupling has inverted the bands.", "Without spin–orbit coupling, the gap in r²SCAN+rVV10 of a compound of Pb, Bi or Po can be far wider than the real one, as it is in PbTe and Bi₂Te₃.", "With spin–orbit coupling a gap in r²SCAN+rVV10 is usually too narrow, unless the bands are inverted, so it needn't be nearer the real one than the gap without."], "caution": "Some of these results are doubtful; see the notes after them.", "values": {"electronic_permittivity": 10.2, "refractive_index": 3.2, "principal_refractive_indices": [2.66, 3.436, 3.436], "birefringence": 0.776, "reflectance_below_the_gap": 0.274, "electronic_polarisability_Å3_per_formula_unit": 20.8, "electronic_permittivity_tensor": [[11.8, 0, 0], [0, 11.8, 0], [0, 0, 7.08]], "born_charges_e": [{"site": "Bi", "mean": 4.33, "tensor": [[5.61, 0, 0], [0, 5.61, 0], [0, 0, 1.78]]}, {"site": "Te", "mean": -1.93, "tensor": [[-2.85, 0, 0], [0, -2.85, 0], [0, 0, -0.1]]}, {"site": "I", "mean": -2.4, "tensor": [[-2.76, 0, 0], [0, -2.76, 0], [0, 0, -1.68]]}]}, "measured": ["Measured: electronic permittivity 19 (in the basal plane)."], "structure": {"cell": {"a": 4.357, "c": 7.012}, "sites": [["Bi", "1a", 0, 0, 0], ["Te", "1b", "1/3", "2/3", 0.2426], ["I", "1c", "2/3", "1/3", 0.7005]], "relaxed_in": "r²SCAN+rVV10", "starting_structure": "a calculated one from the Materials Project"}, "ground_state": {"method": "r²SCAN+rVV10", "program": "dft", "energy_above_hull_meV_per_atom": 0, "magnetic_order": "none"}, "notes_on_the_results": {"notes": ["Where the gap without exact exchange is narrow or closed, as it is here, HSE06's electronic permittivity can be far off. In our test on PbS, as HSE06 relaxed it, it was 24% too low.", "Spin–orbit coupling more than halves the gap in r²SCAN+rVV10, so these values, which leave it out, may be far off."]}, "run_times": {"this_property": ["HSE06 single point (3 atoms, 48 k-points): 9 s on 16 vCPUs (AMD EPYC).", "HSE06 DFPT permittivity and Born charges with their ground state (3 atoms, 48 k-points, 600-point k-mesh for the field's response in a reduced basis, 1,568-point k-mesh for the sum of the electric susceptibility, 18-point k-mesh for the exact exchange in that response): 4.2 min on 32 vCPUs (AMD EPYC).", "Together these used 2.3 vCPU-hours."]}}